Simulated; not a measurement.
{"formula": "WPd3Pt12", "space_group": "P4/mmm", "property": "plasma frequency and Fermi velocity", "method": {"name": "r²SCAN", "program": "The DFT code and BoltzTraP2 26.3.1", "known_error": "In our tests on 28 metals, its plasma frequencies missed the measured ones by 13% in the median and were mostly too high, most of all in the magnets Fe and FeSn, at 1.7 and 2.6 times the measured."}, "notes": ["BoltzTraP2 interpolated the bands from 10008 irreducible k-points. The sums over the Fermi surface are at 300 K, without spin–orbit coupling. The plasma frequency is Drude's, unscreened. All electrons are taken to have one mean free path λ, which isn't calculated. Correlations that make electrons heavier are left out.", "These are the figures of the magnetic order that is given, and can change much with that order."], "caution": "The crystal's structure or ground state is in some doubt; see the notes after the results.", "structure": {"cell": {"a": 3.934, "c": 15.698}, "sites": [["W", "1a", 0, 0, 0], ["Pd", "1b", 0, 0, 0.5], ["Pd", "2g", 0, 0, 0.25], ["Pt", "1c", 0.5, 0.5, 0], ["Pt", "1d", 0.5, 0.5, 0.5], ["Pt", "2h", 0.5, 0.5, 0.249], ["Pt", "4i", 0, 0.5, 0.1205], ["Pt", "4i", 0, 0.5, 0.3754]], "relaxed_in": "r²SCAN", "starting_structure": "a calculated one from the Alexandria database"}, "values": {"plasma_frequency_eV": 4.05, "rms_fermi_velocity_1e5_m_per_s": 2.76, "resistivity_times_mean_free_path_1e-16_ohm_m2": 9.97, "lowest_plasma_frequency_eV": 2.47, "highest_plasma_frequency_eV": 4.64, "resistivity_times_mean_free_path_along_best_axis_1e-16_ohm_m2": 7.91, "resistivity_times_mean_free_path_along_worst_axis_1e-16_ohm_m2": 20.7, "spin_polarisation_of_current_percent": -3}, "ground_state": {"method": "r²SCAN", "program": "dft", "energy_above_hull_meV_per_atom": 26, "magnetic_order": "ferromagnetic", "kind_of_order_is_decided_in_this_method": false}, "notes_on_the_results": {"notes": ["The plasma frequency is 4.64 eV in the ab plane and 2.47 along c, with a root mean square of 4.05.", "The resistivity times λ is 7.91 × 10⁻¹⁶ Ω m² in the ab plane and 20.7 along c, with a harmonic mean of 9.97.", "The mean plasma frequency is 2.83 eV for the majority spin and 2.90 eV for the minority spin, which add in squares. In these sums the two spins have 0.53 and 0.71 states per eV and atom, with root-mean-square velocities of 2.95 and 2.61 × 10⁵ m/s. With one relaxation time, the current's spin polarisation is 3%, in favour of the minority spin.", "The remaining notes are on the crystal's structure and ground state.", "The magnetic order is undecided, since the lowest states are too close to rank with confidence. DFT often gives a metal weak moments that the real one lacks, so this one's may not be real.", "The moments vanish in a run with spin–orbit coupling, so the magnetic order that is given may exist only without it."]}, "run_times": {"this_property": ["r²SCAN single point with band energies, 69 runs (16 atoms, 1,152 k-points, spin-polarised): from 61 s (bands at 160 k-points) to 4.5 min (bands at 288 k-points) on 16 vCPUs, summing to 3.0 h.", "BoltzTraP2, band interpolation and Boltzmann transport, 5 runs (16 atoms): from 4 s (36 bands, 44 irreducible k-points) to 21 s (37 bands, 1,377 irreducible k-points) on 4 vCPUs (AMD EPYC), summing to 51 s.", "BoltzTraP2, band interpolation and Boltzmann transport, 2 runs (16 atoms, 37 bands): 82 s (3,750 irreducible k-points) and 10 min (10,008 irreducible k-points) on 32 vCPUs (AMD EPYC).", "Together these used 54 vCPU-hours."]}}